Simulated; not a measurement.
{"formula": "CaAl2Ge2", "space_group": "P-3m1", "property": "optical response and colour of a metal", "method": {"name": "r²SCAN", "program": "dft", "known_error": "In our tests on 21 metals, its reflectance near 633 nm missed the measured one by 4 percentage points in the median, but by 19 to 28 in copper, TiN and AuAl₂, and in an earlier test by 38 in VN."}, "notes": ["The spectrum is that of independent particles, without local fields or spin–orbit coupling. The free electrons' damping isn't calculated, but taken as 0.1 eV. The transitions between bands are smeared by 0.1 eV, and their lifetimes, which would smooth peaks and dips, are left out.", "A reflectance is a flat surface's at normal incidence, and the colour is that of its mirror reflection in daylight. They and ε are means over polarisations. The film is free-standing and has that mean ε, and the sunlight is AM1.5G. The sphere is far smaller than the wavelength, and a value for a range is a mean over photon energy."], "caution": "Some of these results are doubtful; see the notes after them.", "values": {"unscreened_plasma_energy_of_free_electrons_eV": null, "polarisation_of_plasmon_and_onset": "none, as they are those of the mean ε", "lowest_plasmon_eV": null, "interband_onset_eV": null, "reflectance_percent": {"450 nm": 52, "550 nm": 47, "633 nm": 44, "650 nm": 44}, "permittivity_at_633_nm": {"ε1": 22, "ε2": 7.3}, "interband_ε2": {"0.5 eV": 0.57, "0.75 eV": 0.18, "1 eV": 0.39, "1.25 eV": 0.54, "1.5 eV": 1.9, "2 eV": 7.6, "3 eV": 31, "5 eV": 12}, "colour_CIELAB": {"L*": 74, "a*": -1, "b*": -6, "C*": 6}, "sunlight_absorbed_by_an_opaque_piece_percent": 57, "daylight_through_a_10_nm_film_percent": 25, "width_of_hyperbolic_range_eV": 0.0, "absorption_of_a_small_sphere_in_water_um2_per_um3": {"400 to 700 nm": 4.3, "700 to 1350 nm": 0.46}, "mean_interband_ε2_from_800_to_2500_nm": 0.58}, "structure": {"cell": {"a": 4.169, "c": 7.149}, "sites": [["Ca", "1a", 0, 0, 0], ["Al", "2d", "1/3", "2/3", 0.3722], ["Ge", "2d", "1/3", "2/3", 0.7386]], "relaxed_in": "r²SCAN", "starting_structure": "a measured one from the Crystallography Open Database"}, "ground_state": {"method": "r²SCAN", "program": "dft", "energy_above_hull_meV_per_atom": 0, "magnetic_order": "none"}, "notes_on_the_results": {"notes": ["In this method it is a semimetal, whose few free carriers depend on how the Fermi level is smeared. Their plasma energy comes out about 1.0 eV (1.1 across c and 0.6 along c), which is too rough to count as a value, and the plasmon gets none either.", "Up to 8 eV, the mean ε₂ of the transitions between bands has a local peak of 31 at 3.1 eV. It is already over 1 at 0.3 eV, the lowest energy that is looked at, so no onset is given. But it falls under 1 higher up. Counting only energies below 5 eV, it stays there longest from 0.41 eV, and that stretch ends at 1.42 eV.", "At 633 nm, depending on the polarisation, it reflects 43% across c and 46% along c, a contrast of 3 points.", "The absorption of a small sphere of it in water has no strong, clear peak between 0.5 and 5 eV, but rises to 37 μm² per μm³ by 5 eV. The sphere's plasmon needs ε₁ near −3.5 and a small ε₂.", "From 3.45 eV to 4.37 eV, ε₁ is negative for one polarisation and positive for another. But to count as hyperbolic it has to be larger in size than ε₂ in both, and no such range is 0.05 eV wide. Within that stretch it comes nearest at 4.22 eV, where ε is −5.4 + 20i across c and 5.9 + 21i along c.", "The remaining notes are on the crystal's structure and ground state.", "The ground state's bands, in r²SCAN, touch or overlap only slightly, and that functional can close a real gap."]}, "run_times": {"this_property": ["r²SCAN single point with independent-particle optics (5 atoms, 648 k-points, 37 empty bands): 12 min on 4 vCPUs (Intel Xeon)."]}}